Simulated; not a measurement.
{"formula": "InTaF6", "space_group": "R-3m", "property": "effective masses", "method": {"name": "r²SCAN without spin–orbit coupling or phonons, as the bare bands' conductivity masses, averaged over each edge's carriers at 300 K", "program": "The DFT code and BoltzTraP2 26.3.1"}, "notes": ["A carrier's mass is the harmonic mean over directions.", "The distance to the next band is the least at one k-point, among the states within 0.1 eV of the edge.", "Spin–orbit coupling on its heavy atoms can change the masses markedly.", "Coordinates of k are in the reciprocal axes of the conventional cell.", "The remaining notes are on the crystal's structure and ground state.", "The gap of a halide in r²SCAN is typically 25 to 35% too narrow, by our tests.", "With spin–orbit coupling a gap in r²SCAN is usually too narrow, so it needn't be nearer the real one than the gap without."], "caution": "Some of these results are doubtful; see the notes after them.", "values": {"electron_mass_mₑ": 6.2, "electron_masses_by_direction_mₑ": {"in the ab plane": 5.4, "along c": 8.8}, "electron_density_of_states_mass_mₑ": 8.2, "effective_density_of_conduction_states_at_300_K_per_cm3": 5.9e+20, "conduction_bottom_at": "zone-boundary point k = (0.5, 0, 0.5)", "distance_to_the_next_conduction_band_eV": 0.01, "hole_mass_mₑ": 1.6, "hole_masses_by_direction_mₑ": {"in the ab plane": 1.6, "along c": 1.7}, "hole_density_of_states_mass_mₑ": 1.5, "effective_density_of_valence_states_at_300_K_per_cm3": 4.5e+19, "valence_top_at": "zone-boundary point k = (0, 1, 0.5)", "distance_to_the_next_valence_band_eV": 2.97}, "structure": {"cell": {"a": 7.703, "c": 7.903}, "sites": [["In", "3a", 0, 0, 0], ["Ta", "3b", 0, 0, 0.5], ["F", "18h", 0.1157, 0.8843, 0.6419]], "relaxed_in": "r²SCAN", "starting_structure": "a calculated one from the Alexandria database"}, "ground_state": {"method": "r²SCAN", "program": "dft", "energy_above_hull_meV_per_atom": 6, "magnetic_order": "none"}, "notes_on_the_results": {"notes": ["The remaining notes are on the crystal's structure and ground state.", "The crystal lies 6 meV per atom above another structure of this formula, one built by analogy with a form of InTaCl₆, in space group P1."], "on_the_method": {"known_error": "We have no test on bands as narrow as its electrons', whose masses depend strongly on the functional, and whose real carriers often hop as small polarons, while in our tests the holes' masses of nine semiconductors were 13% off HSE06's."}}, "run_times": {"this_property": ["r²SCAN single point with band energies, 3 runs (8 atoms, 80 k-points): from 7 s (bands at 21 k-points) to 13 s (bands at 156 k-points) on 4 vCPUs (AMD EPYC), summing to 28 s.", "r²SCAN single point with band energies, 2 runs (8 atoms, 80 k-points, bands at 320 k-points): 6 to 9 s each on 16 vCPUs (AMD EPYC).", "BoltzTraP2, band interpolation and Boltzmann transport (8 atoms, 4 bands, 197 irreducible k-points): 5 s on 4 vCPUs (AMD EPYC).", "Together these used 6.2 vCPU-minutes."]}}